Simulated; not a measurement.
{"step": "Mo(NH2)Cl2* → MoCl2* + NH2*", "face": "β-Mo₂N(001)", "about": "Part of a network of reactions for the thermal atomic layer deposition of Mo2N on itself. The slab was cut from the crystal at rev-vdW-DF2's lattice (a = 4.244, c = 7.987 Å), and is 10.3 Å thick, with its lowest 67% of atoms held and Mo and N outermost. In rev-vdW-DF2 it had the lowest surface energy of 12 endings with the film's own formula, of 8 low-index faces that aren't polar, each in its smallest cell. In rev-vdW-DF2's tests of this slab with Cl, CO and an adatom, a finer k-mesh than the energies' moved an energy of adsorption by up to 0.03 eV (1.3%), a wider cell (where the site was the same) by 0.01 eV (0.4%), and more held layers by 0.01 eV (0.6%), where the percentages are of those energies' mean size. In rev-vdW-DF2 3.5% of the bulk crystal's phonon modes are imaginary, down to 125i cm⁻¹, so it may distort, though this slab didn't. By that functional's static energies this ending would take up more N wherever the film is stable, so a lone fragment here binds to a face that would probably be partly covered. Vibrations are taken on a rigid slab, so by the reduced mass the stretch of a bond to one of its N, other than H's, can be a quarter or more too low. The film is taken to be this form of the crystal, though it may grow in another, or be amorphous.", "method": "Plane-wave PAW DFT in our DFT code. rev-vdW-DF2 made the structures and vibrations, from starts that learned potentials proposed, and r²SCAN+rVV10, optB88-vdW and RPBE are single points on those structures. optB88-vdW is close kin to rev-vdW-DF2, so their agreement shows little, and RPBE has no dispersion, so it binds large fragments too weakly. A star marks what is adsorbed. Each fragment is alone in its cell on a clean face, where a film that grows is crowded and rough. Energies are electronic, with no zero-point energy unless they say so. The slab is Mo72N36, with its lowest 72 atoms held, in a cell of 1.08 nm² by 25 Å, with a dipole correction. Its k-mesh is 2×2 shifted for structures and 3×3 shifted for energies, which are extrapolated from a Gaussian smearing of 0.2 eV. Each energy had a search for lower electronic states. rev-vdW-DF2's also tested for a magnet, and the other methods have spin only where it found one. Wavenumbers are with the slab held still, so by the reduced mass the stretch of a bond to one of its atoms is too low, by up to about half where that atom is much the lighter. Reactants and products are each at their lowest found, and apart, from runs that aren't among those timed here. Atoms count as bonded within 1.22 times the sum of their covalent radii plus 0.1 Å, and hollows of different stacking aren't told apart.", "search": "The learned potential PET-MAD began 18 scans and 40 guesses with the bonds half made, and refined the lowest, which it also tried at 24 other places. Another learned potential climbed from 32 copies of the lowest tops. DFT tried 2 of the lowest paths, and a lower one may exist. Moves between sites and conformers are taken to be faster than the step. One calculator jumped between all these structures, which is the likely cause of any warning on its trajectory's energy.", "known_errors": ["Against 15 barriers of small molecules on Ru, Rh, Ir and NiAl, derived from measurements (three are those of functionals that match molecular beams, one of them RPBE), the mean absolute error was 0.41 eV (46% of the mean size) in rev-vdW-DF2, 0.50 (55%) in r²SCAN+rVV10, 0.35 (39%) in optB88-vdW and 0.16 (18%) in RPBE. On average rev-vdW-DF2 put the 7 from the gas 0.56 eV (77%) too low, the 5 splittings on the surface 0.29 eV (31%) too low and the 3 recombinations 0.28 eV (22%) too high. In rev-vdW-DF2, 29 differences between them of over 0.2 eV (0.87 on average) were 58% off, and 86% had the right sign. So rev-vdW-DF2 missed our pass mark (0.2 eV and 25%, with differences under 50% off and 85% right in sign). RPBE met it. Trends between faces are barely tested. No measured case had a halogen, a precursor or a large ligand, or was on Mo or a silicide.", "In all 26 whole reactions that were checked against tabulated enthalpies (of metal halides, carbonyls and RuO₄), all four methods put the way from the gaseous precursor to the film too far uphill, by a mean 1.6 to 1.9 eV a molecule (47% to 57% of the mean size). Their spread doesn't show this error, and how it's shared among the steps is unknown.", "A random 162 steps were searched again on PET-MAD alone, about three times as hard and from another seed. In rev-vdW-DF2 its top was over 0.1 eV lower (about 14% of a typical barrier) in 24, and that much higher in 11. Only 10 of the lower ones were converged saddles that lead to the products, and those were at most 0.5 eV lower.", "As a test of the program alone, VASP made r²SCAN+rVV10 single points on the same structures for 1099 steps of smaller fragments without spin. Its barriers differed from our DFT code's by a mean 0.004 eV (0.6% of their mean size), and by at most 0.03."], "outcome": "The top is a saddle that was converged on DFT's forces, with a negative curvature along its mode. DFT relaxations from its two sides gave the structures before and after it. Those could stop at 0.05 eV/Å, so either may be a shelf and no true minimum.", "top_above_the_reactants_eV": {"rev-vdW-DF2": 0.71, "r²SCAN+rVV10": 0.73, "optB88-vdW": 0.7, "RPBE": 0.68, "range": "0.05 eV, 7% of their mean size (0.03 eV without RPBE)"}, "reaction_energy_eV": {"rev-vdW-DF2": 0.16, "r²SCAN+rVV10": 0.2, "optB88-vdW": 0.16, "RPBE": 0.17, "range": "0.04 eV, 23% of their mean size (0.04 eV without RPBE)", "signs": "agree"}, "rates": {"about": "By transition-state theory, at kT/h over the highest in free energy of the top and the two sides, with no tunnelling, diffusion or count of equivalent paths. Where two fragments meet, a constant is per site, and is to be multiplied by both coverages. The adsorbate's atoms vibrate harmonically on a rigid slab, with imaginary modes and those under 50 cm⁻¹ raised to that, which understates the entropy of what is loosely bound.", "°C": [200, 300, 400], "forward": {"rev-vdW-DF2_zero_point_change_to_the_top_eV": -0.04, "rev-vdW-DF2_prefactor_over_the_top_at_300_°C_per_s": "7.3e+12", "log10_rate_constant_per_s": {"rev-vdW-DF2": [5.7, 7.0, 7.9], "r²SCAN+rVV10": [5.4, 6.8, 7.7], "optB88-vdW": [5.8, 7.1, 8.0], "RPBE": [6.0, 7.2, 8.1], "range": [0.6, 0.4, 0.4], "range_without_RPBE": [0.4, 0.3, 0.3]}}, "backward": {"rev-vdW-DF2_zero_point_change_to_the_top_eV": -0.04, "rev-vdW-DF2_prefactor_over_the_top_at_300_°C_per_s": "7.9e+12", "log10_rate_constant_per_s": {"rev-vdW-DF2": [7.4, 8.4, 9.1], "r²SCAN+rVV10": [7.5, 8.5, 9.2], "optB88-vdW": [7.5, 8.5, 9.2], "RPBE": [7.8, 8.7, 9.4], "range": [0.4, 0.3, 0.3], "range_without_RPBE": [0.1, 0.1, 0.1]}}}, "in_rev-vdW-DF2": {"apart": {"Mo(NH2)Cl2*": "Mo to 4 Mo; Cl to 1 Mo (×2); N to 1 Mo", "MoCl2*": "Mo to 4 Mo; Cl to 1 Mo (×2)", "NH2*": "N to 2 Mo"}, "along_the_path": {"before": {"eV_against_the_top_on_the_structures_mesh": -0.39, "parting_Mo1–N4_Å": 2.22, "bonded": "Mo to 4 Mo; Cl to 1 Mo (×2); N to 1 Mo"}, "top": {"eV_against_the_top_on_the_structures_mesh": 0.0, "parting_Mo1–N4_Å": 3.21, "bonded": "Mo to 4 Mo; Cl to 1 Mo (×2); N to 1 Mo"}, "after": {"eV_against_the_top_on_the_structures_mesh": -0.48, "parting_Mo1–N4_Å": 3.91, "bonded": "Mo to 4 Mo; Cl to 1 Mo (×2); N to 2 Mo"}}, "at_the_top": {"bonds_to_the_slab_Å": {"Mo1–Mo(s)": [2.29, 2.8, 2.84, 3.07], "Cl2–Mo(s)": [2.51], "Cl3–Mo(s)": [2.51], "N4–Mo(s)": [2.03]}, "own_bonds_Å": {"Mo1–Cl2": 2.39, "Mo1–Cl3": 2.4, "N4–H5": 1.02, "N4–H6": 1.02}, "bader_charge_e": -1.01, "bader_charges_e": {"Mo1": 0.61, "Cl2": -0.59, "Cl3": -0.6, "N4": -1.14, "H5": 0.36, "H6": 0.35}, "work_function_eV": {"clean": 4.15, "with_it": 4.07}, "d_band_centre_of_the_bonded_atoms_when_clean_eV": -0.3, "largest_move_of_a_slab_atom_Å": 0.32, "wavenumbers_cm-1": "134i 80 95 115 139 181 191 197 200 278 331 449 475 511 659 1485 3364 3466", "structure_Å": "Mo1 0.00 0.00 1.60; Cl2 -1.78 1.45 2.26; Cl3 1.42 -1.82 2.25; N4 -2.02 -2.50 1.71; H5 -1.26 -2.92 2.25; H6 -2.77 -2.21 2.33; Mo(s) 1.11 1.10 -0.07; Mo(s) -1.75 -1.80 -0.18; Mo(s) -1.82 1.10 -0.23; Mo(s) 1.21 -1.79 -0.25"}}, "run_times": ["a search for a fragment's poses with the learned potential PET-MAD (114 atoms): 891 s on 16 vCPUs (Intel Xeon).", "a search for a step's saddles with the learned potential PET-MAD (114 atoms): 923 s on 16 vCPUs (Intel Xeon).", "rev-vdW-DF2 search for a saddle and its ends in our DFT code, with the learned potential PET-MAD choosing the steps (114 atoms): 901 s on 16 vCPUs (AMD EPYC).", "rev-vdW-DF2 relaxation of a slab in our DFT code (108 atoms): 56 s on 16 vCPUs (AMD EPYC).", "rev-vdW-DF2 single point on a slab in our DFT code, with a search for lower electronic states, 3 runs (108 to 114 atoms): 35 to 509 s each on 16 vCPUs (AMD EPYC, Intel Xeon).", "r²SCAN+rVV10 single point on a slab in our DFT code, with a search for lower electronic states, 2 runs (108 to 114 atoms): 238 to 332 s each on 16 vCPUs (AMD EPYC, Intel Xeon).", "optB88-vdW single point on a slab in our DFT code, with a search for lower electronic states, 2 runs (108 to 114 atoms): 110 to 247 s each on 16 vCPUs (Intel Xeon).", "RPBE single point on a slab in our DFT code, with a search for lower electronic states, 2 runs (108 to 114 atoms): 93 to 180 s each on 16 vCPUs (AMD EPYC, Intel Xeon).", "searches for saddles and their ends with a learned potential, and not DFT (114 atoms): 21 s on one shared H100.", "rev-vdW-DF2 force constants of an adsorbate by finite differences in our DFT code (114 atoms): 603 s on 16 vCPUs (AMD EPYC)."]}